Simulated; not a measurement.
{"formula": "LaAg9Zn3", "space_group": "C2/m", "property": "orbital make-up of the electronic states", "method": {"name": "r²SCAN, with Löwdin's projections of the states", "program": "our DFT code", "known_error": "In our tests on 61 crystals, our DFT code and VASP agreed within 0.05 eV on a centre and 1 point on a share nine times in ten, but another choice of orbitals often changes a share by 10 to 60% of itself, and typically moves a centre by 0.1 eV, or by 0.3 for an early metal's d and 0.7 for a metal's p."}, "notes": ["Our DFT code projects the states on free atoms' orbitals, made orthogonal by Löwdin's method, and our own script averages over energy, so counts and shares are approximate.", "A shell's centre is the mean energy of the middle 80% of its filled states, over all its element's atoms, and its marks are the means around their 10% and 90% points. Its count includes its share of the bonds, so a formally empty shell has one too.", "In our tests against measurement (in arXiv:1505.05245 and arXiv:2007.11150), r²SCAN put the d states of Zn and Cd 1.6 to 3.2 eV too high.", "Energies are from the Fermi level, and states are counted down to −12 eV, or −17 for La 5d and Zn 3d. A shell may have gaps between its marks, so its centre is a mean and needn't be a level. Weight in a distant band can pull a mark far out, and the centre too.", "Densities of states are of both spins, and are converged to about 5%, except beside narrow peaks and in dips. Those at the Fermi level are averaged over about 0.1 eV, so beside a steep edge they take in its tail.", "The d shell of La is wide enough to take in part of the neighbours' states, so its weight in the filled states and at the Fermi level can be too high.", "The f shell of La is empty in the free atom, so its count is mixed in from other states, and its weight in the filled states and at the Fermi level depends much on the projection."], "caution": "Some of these results are doubtful; see the notes after them.", "structure": {"cell": {"a": 5.257, "b": 13.447, "c": 7.057, "beta": 109.37}, "sites": [["La", "2a", 0, 0, 0], ["Ag", "2c", 0, 0, 0.5], ["Ag", "8j", 0.0932, 0.3891, 0.2175], ["Ag", "8j", 0.1559, 0.1789, 0.3459], ["Zn", "2d", 0, 0.5, 0.5], ["Zn", "4e", 0.25, 0.25, 0]], "relaxed_in": "r²SCAN", "starting_structure": "a calculated one from the Alexandria database"}, "values": {"filled_shells": {"La 5d": {"electrons_per_atom": 2.4, "centre_eV": -2.33, "lower_mark_eV": -6.1, "upper_mark_eV": -0.2}, "La 4f": {"electrons_per_atom": 0.2, "centre_eV": -2.23, "lower_mark_eV": -5.7, "upper_mark_eV": -0.2}, "Ag 4d": {"electrons_per_atom": 9.8, "centre_eV": -5.0, "lower_mark_eV": -6.2, "upper_mark_eV": -3.9}, "Zn 3d": {"electrons_per_atom": 10.0, "centre_eV": -7.62, "lower_mark_eV": -7.9, "upper_mark_eV": -6.8}}, "states_at_the_fermi_level_per_eV_per_atom": 0.38, "mean_states_per_eV_per_atom_in_ranges_from_the_fermi_level": {"−1.5 to 0 eV": 0.32, "−0.3 to 0 eV": 0.38, "0 to 0.3 eV": 0.38, "0 to 1.5 eV": 0.4}, "shares_at_the_fermi_level_percent": {"La 5d": 27, "Ag 4d": 9, "La 4f": 2, "the rest": 62}, "states_at_the_fermi_level_per_eV_per_atom_of_its_element": {"La 5d": 1.3, "La 4f": 0.11, "Ag 4d": 0.047, "Zn 3d": 0.007}}, "ground_state": {"method": "r²SCAN", "program": "our DFT code", "energy_above_hull_meV_per_atom": 3, "magnetic_order": "none"}, "notes_on_the_results": {"notes": ["Within 1.5 eV of the Fermi level the density of states, per eV and atom and averaged over about 0.1 eV, is highest (0.45) at +0.50 eV. Within 1.5 eV of the Fermi level it is lowest (0.28) at the lower end of that range.", "The rest of the states lies in shells that aren't named, such as most elements' outer s, or in no orbital, as between the atoms. At the Fermi level it is so large that the named shells are a poor description. Most metals' empty p shells aren't projected on, so their neighbours' counts and shares take in part of that weight."]}, "run_times": {"this_property": ["Our DFT code, r²SCAN single point with density of states (13 atoms, 384 k-points, 1,960-point k-mesh for the density of states): 2.7 min on 16 vCPUs (Intel Xeon)."]}}